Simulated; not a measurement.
{"formula": "Zr6SnO2F22", "space_group": "P6_3mc", "property": "band gap under pressure", "method": {"name": "r²SCAN, from cells of slightly less and more volume with the shape and atoms relaxed, at 0 K", "program": "dft", "known_error": "In our tests of r²SCAN on nine mostly stiff crystals without moments, the gap's dE/d ln V was on average 1.0 eV from the measured one and its dE/dP 7 meV per GPa, though a soft crystal's error per GPa can be many times that."}, "notes": ["The slopes leave out spin–orbit coupling, which can change them.", "The remaining notes are on the crystal's structure and ground state.", "The gap of a halide in r²SCAN is typically 25 to 35% too narrow, by our tests."], "caution": "Some of these results are doubtful; see the notes after them.", "values": {"gap_slope_with_pressure_meV_per_GPa": null, "gap_slope_with_log_volume_eV": null, "least_direct_gap_slope_with_log_volume_eV": null, "hydrostatic_bulk_modulus_GPa": 120}, "structure": {"cell": {"a": 7.523, "c": 15.047}, "sites": [["Zr", "6c", 0.1717, 0.8283, 0], ["Zr", "6c", 0.18, 0.82, 0.2771], ["Sn", "2b", "1/3", "2/3", 0.6166], ["O", "2b", "1/3", "2/3", 0.3075], ["O", "2b", "1/3", "2/3", 0.9838], ["F", "2a", 0, 0, 0.4331], ["F", "6c", 0.1131, 0.8869, 0.7454], ["F", "6c", 0.1231, 0.8769, 0.5527], ["F", "6c", 0.1967, 0.8033, 0.1388], ["F", "6c", 0.4873, 0.5127, 0.5362], ["F", "6c", 0.4969, 0.5031, 0.7408], ["F", "12d", 0.0021, 0.3308, 0.3903]], "relaxed_in": "r²SCAN", "starting_structure": "a guess, made by putting other elements into another crystal's structure, and relaxing or resizing it with learned potentials"}, "ground_state": {"method": "r²SCAN", "program": "dft", "energy_above_hull_meV_per_atom": 0, "band_gap_eV": 5.17, "band_gap_with_spin_orbit_eV": 5.16, "magnetic_order": "none"}, "notes_on_the_results": {"notes": ["With 2% less and more volume (steps of 0.02 in ln V), and the shape and atoms relaxed, the pressure changes by +2.50 and −2.30 GPa, which is a bulk modulus of 120 GPa. Each 1% of volume changes a by 0.33% and c by 0.35%.", "The r²SCAN gap changes by −48 meV when squeezed and by +23 meV when stretched. Those make no single slope. The squeezed side alone gives a dE/d ln V of 2.39 eV and the stretched side 1.16, and neither counts as a result.", "The least direct gap changes by −45 meV when squeezed and by +20 meV when stretched. Those make no single slope. The squeezed side alone gives a dE/d ln V of 2.26 eV and the stretched side 1.00, and neither counts as a result."]}, "run_times": {"this_property": ["r²SCAN relaxation in a fixed cell, 5 runs (62 atoms, 75 k-points): from 67 s (3 steps) to 3.5 min (5 steps) on 16 vCPUs (Intel Xeon), summing to 9.3 min.", "r²SCAN single point with band energies, 3 runs (62 atoms, 18 k-points, bands at 17 k-points): 36 to 71 s each on 16 vCPUs (Intel Xeon), summing to 2.5 min.", "Together these used 3.2 vCPU-hours."]}}